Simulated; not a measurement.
{"material": "amorphous SiO₂/largely crystalline HfO₂ with an oxide layer of 75% Tb and 25% Y", "family": "dipole layers between amorphous silica and largely crystalline hafnia", "design": {"dopant": "Tb", "codopant": "Y", "share": 25}, "added_cations_1e14_per_cm2": {"Tb": 5.44, "Y": 1.81}, "method": "Learned potentials made this structure. NEP89 quenched the two films, and PET-MAD relaxed them, and then, with every mass set to 25 u, melted the middle of the stack at 5000 K, held it at 3200 K for 4.5 ps, cooled it to 1400 K in 9 ps and then to 100 K, and relaxed it. r²SCAN in our DFT code at 500 eV (PAW, Γ point, dipole correction) then relaxed it for up to 12 steps, towards 0.12 eV/Å. Atoms tagged 0 stayed where the potentials put them, and those tagged 2 moved as one body. The undoped stacks' and crystalline oxides' values were calculated beforehand in our DFT code, with the same PAW files. A threshold shift is the vacuum step of a blank, which is the same stack with a layer of HfO₂, less this stack's. The learned potential is poor for open 4f shells, so it melted Y in place of Tb, and only the DFT relaxation tells the two apart. There Tb is trivalent, with its 4f electrons held in the core, so their levels are left out of the gap.", "check_against_measurements": {"summary": "This method missed its check against measured shifts twice. At first, against the stack with no layer, only three of La, Al, Y, Mg and Sc had the right sign, where four were asked. The blank was brought in after that, and Ti, Ta, Sr and three lanthanides were tried, the last with Y standing in for them in the melt. Differences between layers were then 0.32 V off (root mean square), where 0.25 was allowed and predicting no change gives 0.44. Against the blank, ten of the 11 shifts were too negative, and two of the three measured as positive weren't reproduced. The most negative shift was about twice the largest reported for it, and for the four new elements with negative measured shifts, differences were no better than predicting none. So the check supports a large change's direction, and not its size. Most measured doses are unknown, and two values are inferred from abstracts. The other elements, and the gap, thickness and energy, are unchecked.", "properties": {"threshold shift": {"bar": "missed, with differences between layers 0.32 V off, where 0.25 was allowed and predicting no change gives 0.44, and two of three measured positive shifts not reproduced", "least_change_taken_as_resolved": "0.75 V"}}}, "limits": "There is no silicon channel, gate metal or fixed charge, and the layer was put at the interface by hand. The potentials have no explicit long-range electrostatics. PET-MAD's energies favour large dipoles more than r²SCAN's do, so it probably exaggerates differences between layers. The slab's free faces can set its gap. The melt's height is fixed by an assumed volume for each oxide, which the added thickness mostly repeats.", "caution": "Some of these results are doubtful; see the notes after them.", "zero_of_the_shifts": "The blank only adds HfO₂ to HfO₂, which should shift nothing, yet its vacuum step lies 0.26 ± 0.05 V from that of the stack with no layer, for an unknown cause. So the zero of these shifts is unsure by about that much, and those from the blank were mostly more negative than the measured ones.", "cells": 126, "threshold_shift_V": {"mean": -0.45, "standard_error": 0.07}, "added_thickness_angstrom": {"mean": 2.574, "standard_error": 0.023}, "slab_gap_r2SCAN_plus_HSE06_opening_eV": {"mean": 5.029, "standard_error": 0.043}, "energy_per_cation_from_crystalline_oxide_eV": {"mean": -0.132, "standard_error": 0.03}, "single_cells_shifts_V": [-1.12, 0.75, -1.29, 0.24, -1.03, 1.39, -1.28, -1.93, -0.32, -1.05, -0.2, -1.85, -0.95, 0.19, 1.7, -0.66, -0.17, 0.06, -1.52, 0.45, -0.57, -0.59, -0.76, -0.61, -0.32, 1.18, -0.45, 1.7, 0.49, -0.7, 0.46, -1.17, -0.14, -0.51, -0.61, -0.57, -1.18, -0.95, -0.56, -0.76, 0.41, -0.6, -1.62, -1.44, 0.74, 1.75, 0.79, -0.4, -0.48, -0.08, -0.2, -0.43, -1.92, 0.65, -1.23, -0.6, 0.35, -1.28, -0.87, -2.07, -0.47, -1.18, -0.73, 0.32, -0.06, -0.23, -0.35, -0.75, -0.78, -0.44, 0.42, -0.81, -0.7, -0.44, -0.91, 0.56, -1.86, -1.0, 0.27, 0.17, -1.45, 0.31, 0.36, -1.0, -0.9, 0.3, -0.4, -1.89, 0.36, -0.77, -0.27, -0.48, 0.59, -0.08, -1.69, -0.43, -0.71, -1.24, -0.91, -0.99, 0.25, -0.85, -0.73, 0.07, -0.65, -0.52, -1.11, 0.87, -0.58, -0.81, -1.55, -1.08, 0.23, -1.57, -0.53, -0.81, -0.16, -0.11, 0.24, 0.28, 0.08, -0.44, -1.46, -0.32, -0.66, -0.77], "report": "Means over 126 cells, each ± its standard error. Learned potentials melted, quenched and relaxed them, and r²SCAN relaxed their middles further.\nLeft out: 1 because the gap was under 0.2 eV; 1 because an atom of the melt reached an outer face.\nThreshold shift from the blank: −0.45 ± 0.07 V. Single cells scatter by 0.78 V, with quartiles of −0.94, −0.55 and +0.08 V.\nThat is a dipole of −0.16 ± 0.03 D for each added cation, counted positive where the hafnia's side is positive.\nFrom the stack with no layer, the shift would be −0.19 ± 0.08 V. The check against measurements didn't settle which zero is better.\nFormal ionic charges on the same atoms, with no electronic screening, would give −0.64 ± 0.29 V from the blank.\nIn 4 of the cells, HSE06 at fixed atoms moves the shift by −0.00 ± 0.02 V. That isn't included.\nNo measured shift was compared for Tb.\nMeasured with Y alone, in other stacks: −0.14 V for 0.1 nm of its oxide, and −0.22 V for 0.7 nm (Zheng et al., IEEE Transactions on Electron Devices, 2022).\nTb: effective coordination number 5.3, with Tb–O bonds of 2.27 Å. Of its oxygens, 44% also bind Si and 59% Hf. Its depths have a standard deviation of 1.9 Å.\nY: effective coordination number 5.2, with Y–O bonds of 2.26 Å. Of its oxygens, 43% also bind Si and 54% Hf. Its depths have a standard deviation of 1.8 Å.\nAgainst the stack with no layer, Si–O–Si bridges change by −2.5 ± 0.2 a cell, and oxygens on just one Si by +5.1 ± 0.4. Against the blank, whose HfO₂ itself opens about two bridges, they change by −0.5 ± 0.2 and +1.0 ± 0.4.\nThickness added to the stack with no layer: +2.57 ± 0.02 Å. The melt was held 2.74 Å taller, by an assumed 37.7 Å³ for each added cation with its oxygen, so this thickness mostly repeats an input.\nGap of the whole slab: 5.03 ± 0.04 eV, against 5.10 in the blank. It is r²SCAN's mean of 3.99 eV, plus the 1.04 eV that HSE06 adds in 4 of the cells.\nIn r²SCAN the highest filled state lies 95% on O, with 28% in the two unmelted outer layers. In r²SCAN the lowest empty state lies 48% on O, 39% on Hf, 6% on Si, 5% on Tb, with 58% in the two unmelted outer layers. A state's shares are as our DFT code divides it among the atoms, and another division would give other shares.\nEnergy to take in a cation from Tb₂O₃ (space group 206, relaxed in r²SCAN in VASP) and Y₂O₃ (space group 206, relaxed in r²SCAN in VASP): −0.13 ± 0.03 eV. It includes what the fast quench leaves in the glass.\nThe learned potential is poor for open 4f shells, so it melted Y in place of Tb, and only the DFT relaxation tells the two apart. There Tb is trivalent, with its 4f electrons held in the core, so their levels are left out of the gap.\nr²SCAN's root mean square force on the melted atoms was 0.21 eV/Å before it relaxed them. The largest force left in a cell has a median of 0.10 eV/Å, and is at most 1.93.", "notes_on_the_results": {"known_limit": "Where our DFT code holds a lanthanide's 4f shell in the core, it uses pslibrary's PAW files with an added f projector. That projector was set by agreement with VASP, so a repeat in VASP isn't wholly independent. "}, "run_times": ["melt and quench of 2 cells with the learned potential PET-MAD, 64 runs (164 atoms): 2,499 to 4,549 s each on 4 vCPUs (AMD EPYC, Intel Xeon).", "r²SCAN relaxation in our DFT code, 127 runs (164 atoms): 147 to 1,082 s each on 16 vCPUs (AMD EPYC, Intel Xeon).", "HSE06 single point in our DFT code, 4 runs (164 atoms): 562 to 1,181 s each on 16 vCPUs (AMD EPYC, Intel Xeon)."]}